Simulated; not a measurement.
{"property": "core-level binding energies and their shifts (XPS)", "surface": "amorphous HfO₂ with 6.7 OH per nm²", "species": "SiH3Cl (chlorosilane), after a reaction on the surface. It is split into SiH3 (bonded to the surface's O) and Cl (bonded to the surface's Hf). Within the adsorbate 1 Si–Cl bond opened. Within the slab 1 Hf–O and 1 O–H bonds opened and 2 Hf–O and 1 O–H bonds formed.", "structure_from": "r²SCAN+rVV10 in our DFT code relaxed it, after a search with a learned potential. That search was for the whole adsorbate and met this product on the way, so other products may lie lower, and the barrier to it wasn't calculated. In that functional it lies at -1.58 eV from the clean slab and the free adsorbate.", "series": ["Core levels of the products of the adsorption of the chlorosilanes on amorphous HfO₂ with 6.7 OH per nm², changing the number of Cl", "Core levels of the products of the adsorption of SiH3Cl on hydroxylated amorphous oxides, changing the oxide"], "slab": "The slab was cut from a glass that the learned potential PET-MAD-S 1.6 quenched from the melt, and that r²SCAN+rVV10 relaxed to zero stress. Its lower part is held, and carries three split water molecules. That potential placed the water, and annealed the slab, and r²SCAN+rVV10 then chose among several forms. Here its cell has 63 O, 28 Hf, 17 H, Si and Cl in all, on 1.19 nm², which makes 0.84 of the added species per nm². This is one patch of 1.2 nm² of one glass, whose sites differ from each other and from other patches'.", "definition": "A binding energy is the energy that takes one electron out of that atom's core shell, with the other electrons relaxed and the nuclei held, as in the main line of an X-ray photoelectron spectrum (XPS). It counts from the clean face's vacuum level, with the substrate's own lines held where they are on the clean face, as spectra are aligned in practice. A measured spectrum counts from the sample's Fermi level, and so lies several eV lower, so it's the distances between the lines here, the substrate's included, that compare with one. A shift is this line less the other, so that a positive one is a higher binding energy. Its initial-state part is the change in the depth of the shell's Kohn–Sham level without a hole, and its final-state part is the rest, which is negative where the hole is better screened. Satellites, multiplets and vibrations are left out.", "method": "Plane-wave PAW DFT in VASP 6.6.1, in r²SCAN, HSE06 and PBEsol, all on that one structure, with a cutoff of 450 eV, real-space projectors, Gaussian smearing of 0.05 eV, the Γ point, and the Coulomb kernel cut off across the vacuum. The PAW files are O, Hf_sv_GW, H, Si_GW and Cl_GW. Each energy is the difference of two self-consistent total energies, with and without the hole (ΔSCF). The hole is spherical and has no spin, and the rest of the core is frozen. The runs have no spin. The electron leaves the slab. Our own classical correction turns the thin slab, with a hole in every cell, into a thick solid with one hole. It treats the hole as a charge in a layered dielectric (after Komsa and Pasquarello, Phys. Rev. Lett. 110, 095505, 2013), whose permittivity is the slab's own answer to a field in r²SCAN. With a hole the bands' fillings are held, with few or no empty bands, so VASP's warnings of too few bands and of their order are expected. The energy is minimised until a step gains under 3 meV, or for at most 16 steps (twice, if those still gain over 30), in PBEsol from the ground state's orbitals, and then in each other functional from the last one's. That aims at the state which grows out of the ground state, though where the hole pulls an empty level down, electrons can drift into it. Charges are Bader's, from critic2, and count the hole's own. They're only a rough guide to a shift, since a hole makes its atom's basin swell, and the border between two atoms of one element moves easily. So a species' gain of Bader electrons overstates what the hole draws from the slab, most of all where its atom is bonded to the surface. A bond here is a distance within about 0.4 Å of the sum of two covalent radii. For H that is 0.3 Å, so a line's fragment may be named without an H that bridges to the surface.", "scale": "The calculation gives only differences, so each functional is made to match one measured line of each element, which no shift depends on: Si 2p3/2 at 107.1 eV in SiH4 gas (our estimate from the 107.3 eV that Ozaki et al., 2016 give for Si 2p, which we take for the doublet's centre); Cl 2p3/2 at 207.39 eV in HCl gas (as given by Beach, 1985); Hf 4f7/2 at 14.2 eV from the Fermi level in hafnium (as given by the X-Ray Data Booklet), with HSE06 made to match r²SCAN on HfCl4 gas instead; O 1s at 539.9 eV in H2O gas (as given by Ozaki et al., 2016). ", "known_errors": "Our lab check was on OH, water and small molecules on oxides, half of them on TiO₂. r²SCAN missed 14 measured shifts between two lines of one element in one sample by 0.30 eV on average, or 11% of their mean size (HSE06 by 0.31 eV and PBEsol by 0.29 eV), and by 1.1 at most, and had the right sign in 14 of the 14 of 0.2 eV or more. It missed 4 distances between lines of unlike elements by 0.34 eV on average, or 0.16% (HSE06 by 0.26 eV and PBEsol by 0.53 eV), and by 0.5 at most. That met our own marks. It had no case like this one, with such a species on this sort of substrate, so these values' errors may be larger. A transition metal's own line in a compound is less sure: r²SCAN missed 6 measured shifts of Ti, Cr, Fe and Co between gases by 0.45 eV on average, or 18% (HSE06 by 0.30 eV). The scale of Hf is set in a metallic crystal, and carries over to other materials less well. On such scales r²SCAN's binding energies of gases were off from measurements by -0.1 to +0.1 eV for Sn, -1.2 to -0.3 eV for Ti, -1.1 to -0.3 eV for Cr, +0.3 to +0.4 eV for Fe and +0.2 to +0.9 eV for Co (at most 0.3%), and no other element was tested. A distance between such a line and another element's has that error too, and shifts between like compounds should be surer. On the molecules by which we chose the PAW files, r²SCAN's shifts differed on average from those of all-electron PySCF, whose whole core relaxes, by 0.18 eV for Si (7%; 6 molecules; 0.11 eV in the final-state part alone), 0.09 eV for Cl (3%; 7 molecules; 0.03 eV in the final-state part alone), 0.04 eV for Hf (2%; 3 molecules; 0.25 eV in the final-state part alone) and 0.03 eV for O (2%; 8 molecules; 0.05 eV in the final-state part alone). In tests on a few insulators and semiconductors, a line moved by 0.03 eV on average and 0.16 at most with the holes twice as far apart, at the same coverage (21 holes, in PBEsol); by 0.03 eV on average and 0.10 at most with a thicker slab (9 holes, in PBEsol); by 0.01 eV on average and 0.08 at most with a finer k-mesh (15 holes, in PBEsol); by 0.03 eV on average and 0.13 at most with a cutoff of 600 eV and exact projectors (9 holes, in r²SCAN). Between our thin slabs of one compound, the distance of the substrate's own lines from each other varies by up to about 0.4 eV (0.7 in SrTiO₃). No shift of a surface species from a free molecule was checked against measurements, and such a one also has the error of the face's vacuum level. The lines are for this coverage, and include the field of the species in the other cells. In three PBEsol tests outside metals, a quarter of the coverage moved a line by 0.14 to 0.37 eV, or 14 to 27% of the species' change to the vacuum level. A line also depends on its structure: bonds 0.02 Å shorter moved one molecule's Hf 4f by 0.22 eV.", "not_calculated": "The lines of 2 further sorts of atom in or beside the species.", "substrate": {"about": "Its own lines are of a hole on one atom near the clean slab's middle, which is only 6 Å under its outermost atoms, moved by their initial-state shifts to the mean of that element's atoms there.", "binding_energy_eV": {"Hf 4f7/2": {"r²SCAN": 20.53, "HSE06": 20.5, "PBEsol": 20.19}, "O 1s": {"r²SCAN": 534.35, "HSE06": 534.35, "PBEsol": 534.51}}, "standard_deviation_of_those_atoms'_levels_in_r²SCAN_eV": {"Hf": 0.2, "O": 0.3}, "electronic_permittivity_in_the_slab's_middle_in_r²SCAN": 4.4, "change_of_the_vacuum_level_from_the_clean_face's_in_r²SCAN_eV": 0.56}, "lines": [{"line": "Si 2p3/2", "atom": "Si1", "which_is": "Si in SiH3, bonded to 3 H, and to O of the surface", "atoms_like_it_with_itself": 1, "bond_lengths_ang": {"H": [1.48, 1.49, 1.49], "surface O": [1.65]}, "height_over_the_clean_face's_outermost_heavy_atom_ang": 1.6, "binding_energy_eV": {"r²SCAN": 105.84, "HSE06": 105.9, "PBEsol": 105.74}, "shifts": [{"from": "free SiH3Cl's Si bonded to 3 H and Cl", "eV": {"r²SCAN": -2.21, "HSE06": -2.16, "PBEsol": -2.25}, "initial-state_part_in_r²SCAN_eV": -1.21, "final-state_part_in_r²SCAN_eV": -1.0}], "in_r²SCAN": {"bader_charge_without_and_with_the_hole_e": [2.77, 2.19], "species'_gain_of_bader_electrons_with_the_hole": 0.27, "correction_for_the_hole's_images_already_included_eV": 3.15}}, {"line": "Cl 2p3/2", "atom": "Cl2", "which_is": "Cl, bonded to Hf of the surface", "atoms_like_it_with_itself": 1, "bond_lengths_ang": {"surface Hf": [2.53]}, "height_over_the_clean_face's_outermost_heavy_atom_ang": 0.8, "binding_energy_eV": {"r²SCAN": 202.79, "HSE06": 202.82, "PBEsol": 202.83}, "shifts": [{"from": "free SiH3Cl's Cl bonded to Si", "eV": {"r²SCAN": -3.47, "HSE06": -3.41, "PBEsol": -3.45}, "initial-state_part_in_r²SCAN_eV": -1.88, "final-state_part_in_r²SCAN_eV": -1.59}], "in_r²SCAN": {"bader_charge_without_and_with_the_hole_e": [-0.72, 0.04], "species'_gain_of_bader_electrons_with_the_hole": 0.2, "correction_for_the_hole's_images_already_included_eV": 2.97}}, {"line": "Hf 4f7/2", "atom": "Hf3", "which_is": "surface Hf bonded to 6 O, and to Cl of the species", "atoms_like_it_with_itself": 1, "bond_lengths_ang": {"O": [2.02, 2.11, 2.15, 2.15, 2.19, 2.35], "species Cl": [2.53]}, "height_over_the_clean_face's_outermost_heavy_atom_ang": -1.3, "binding_energy_eV": {"r²SCAN": 21.41, "HSE06": 21.44, "PBEsol": 20.99}, "shifts": [{"from": "the substrate's own line", "eV": {"r²SCAN": 0.89, "HSE06": 0.94, "PBEsol": 0.8}, "initial-state_part_in_r²SCAN_eV": 0.68, "final-state_part_in_r²SCAN_eV": 0.21}], "in_r²SCAN": {"bader_charge_without_and_with_the_hole_e": [2.66, 2.78], "correction_for_the_hole's_images_already_included_eV": 2.72}}, {"line": "O 1s", "atom": "O4", "which_is": "surface O bonded to Hf, and to Si of the species", "atoms_like_it_with_itself": 1, "bond_lengths_ang": {"Hf": [2.11], "species Si": [1.65]}, "hydrogen_bonds": ["accepted from O, 1.35 Å from the H"], "height_over_the_clean_face's_outermost_heavy_atom_ang": 0.0, "binding_energy_eV": {"r²SCAN": 535.79, "HSE06": 535.77, "PBEsol": 535.85}, "shifts": [{"from": "the substrate's own line", "eV": {"r²SCAN": 1.44, "HSE06": 1.42, "PBEsol": 1.33}, "initial-state_part_in_r²SCAN_eV": 0.48, "final-state_part_in_r²SCAN_eV": 0.96}], "in_r²SCAN": {"bader_charge_without_and_with_the_hole_e": [-1.49, -0.86], "correction_for_the_hole's_images_already_included_eV": 2.95}}, {"line": "O 1s", "atom": "O5", "which_is": "surface O bonded to 2 H and Hf", "atoms_like_it_with_itself": 1, "bond_lengths_ang": {"H": [0.96, 1.08], "Hf": [2.16]}, "hydrogen_bonds": ["donated to O, 1.35 Å from the H"], "height_over_the_clean_face's_outermost_heavy_atom_ang": -1.1, "binding_energy_eV": {"r²SCAN": 537.9, "HSE06": 537.9, "PBEsol": 537.8}, "shifts": [{"from": "the substrate's own line", "eV": {"r²SCAN": 3.55, "HSE06": 3.55, "PBEsol": 3.29}, "initial-state_part_in_r²SCAN_eV": 1.87, "final-state_part_in_r²SCAN_eV": 1.68}], "in_r²SCAN": {"bader_charge_without_and_with_the_hole_e": [-1.31, -0.78], "correction_for_the_hole's_images_already_included_eV": 2.75}}, {"line": "O 1s", "atom": "O6", "which_is": "surface O bonded to 3 Hf", "atoms_like_it_with_itself": 1, "bond_lengths_ang": {"Hf": [2.0, 2.07, 2.15]}, "height_over_the_clean_face's_outermost_heavy_atom_ang": -3.9, "binding_energy_eV": {"r²SCAN": 534.19, "HSE06": 534.19, "PBEsol": 534.35}, "shifts": [{"from": "the substrate's own line", "eV": {"r²SCAN": -0.16, "HSE06": -0.16, "PBEsol": -0.16}, "initial-state_part_in_r²SCAN_eV": -0.24, "final-state_part_in_r²SCAN_eV": 0.08}], "in_r²SCAN": {"bader_charge_without_and_with_the_hole_e": [-1.27, -0.78], "correction_for_the_hole's_images_already_included_eV": 2.44}}], "agreement_of_the_functionals": {"shifts_whose_sign_they_agree_on": 6, "shifts_whose_sign_they_disagree_on": 0, "their_mean_span": "0.11 eV, or 6% of the shifts' mean size"}, "clean_face's_top_atoms'_binding_energies_in_r²SCAN_eV": ["O bonded to H and 2 Hf, 2.6 Å deep: 535.39", "O bonded to H and 2 Hf, 1.3 Å deep: 536.52", "Hf bonded to 6 O, 3.3 Å deep: 20.79", "O bonded to H and Hf, 1.5 Å deep: 535.20", "Hf bonded to 7 O, 3.3 Å deep: 20.74", "O bonded to 3 Hf, 3.4 Å deep: 534.43", "O bonded to 4 Hf, 3.5 Å deep: 533.94", "O bonded to 4 Hf, 3.2 Å deep: 534.44"], "structure": {"about": "In Å, with z along the outward normal. The atoms with lines are numbered, and the rest of the species and the slab's nearest atoms follow.", "cell_ang": [[11.045, 0.0, 0.0], [-0.301, 10.819, 0.0], [0.0, 0.0, 26.0]], "atoms": ["Si1 0.00 0.00 0.00", "Cl2 -2.34 -2.00 -0.73", "Hf3 -1.10 -1.55 -2.89", "O4 0.16 -0.50 -1.56", "O5 1.97 0.68 -2.68", "O6 -1.43 -3.78 -5.47", "H -1.24 0.79 0.20", "H 0.08 -1.09 0.99", "H 1.15 0.92 0.23", "H 2.70 0.92 -2.10", "H 1.18 0.16 -2.14", "Hf -0.56 -4.93 -4.09", "O -2.02 -1.37 -4.68", "Hf -3.36 -3.21 -4.97", "Hf -1.23 -2.59 -7.25", "O 0.49 -0.84 -4.15", "O 0.17 -3.28 -2.86", "Hf 2.24 0.11 -4.75", "O -2.28 0.29 -2.83", "H -2.65 -3.67 -2.24", "O -2.27 -3.58 -3.12", "H -2.44 0.78 -2.02", "H 0.28 -1.29 -5.02", "O -3.20 -2.43 -6.89", "O -0.98 -4.45 -7.99", "H 1.11 -3.11 -2.96", "O 0.52 -2.15 -6.44", "O -0.80 -6.43 -5.49", "O 1.20 -4.60 -5.05", "O -3.74 -5.32 -4.96", "O 4.26 0.31 -4.42", "O 2.60 2.18 -5.14", "H 0.91 -7.15 -2.83"]}, "run_times": ["the ground state of a slab in VASP, in PBEsol and then r²SCAN and then HSE06, with its answer to a field (110 atoms): 3,046 s on 16 vCPUs (AMD EPYC).", "a core hole of a slab in VASP, in PBEsol and then r²SCAN and then HSE06, 6 runs (110 atoms): 1,019 to 1,511 s each on 16 vCPUs (AMD EPYC, Intel Xeon)."]}